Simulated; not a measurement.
{"formula": "Mg3Cr3O8", "space_group": "R-3m", "property": "plasma frequency and Fermi velocity", "method": {"name": "r²SCAN+U (U = 1 eV on Cr)", "program": "The DFT code and BoltzTraP2 26.3.1", "known_error": "In our tests on 28 metals, its plasma frequencies missed the measured ones by 13% in the median and were mostly too high, most of all in the magnets Fe and FeSn, at 1.7 and 2.6 times the measured."}, "notes": ["BoltzTraP2 interpolated the bands from 2736 irreducible k-points. The sums over the Fermi surface are at 300 K, without spin–orbit coupling. The plasma frequency is Drude's, unscreened. All electrons are taken to have one mean free path λ, which isn't calculated. Correlations that make electrons heavier are left out.", "These figures depend on the U, and this method can leave a real Mott insulator metallic.", "These are the figures of the magnetic order that is given, and can change much with that order.", "The remaining notes are on the crystal's structure and ground state.", "r²SCAN+U can choose the wrong magnetic order, or give one to a crystal that really has none."], "caution": "Some of these results are doubtful; see the notes after them.", "values": {"plasma_frequency_eV": 0.56, "rms_fermi_velocity_1e5_m_per_s": 1.1, "resistivity_times_mean_free_path_1e-16_ohm_m2": 193, "lowest_plasma_frequency_eV": 0.53, "highest_plasma_frequency_eV": 0.6, "resistivity_times_mean_free_path_along_best_axis_1e-16_ohm_m2": 155, "resistivity_times_mean_free_path_along_worst_axis_1e-16_ohm_m2": 221, "spin_polarisation_of_current_percent": 100}, "structure": {"cell": {"a": 5.9, "c": 14.407}, "sites": [["Mg", "3a", 0, 0, 0], ["Mg", "6c", 0, 0, 0.3789], ["Cr", "9d", 0.5, 0, 0.5], ["O", "6c", 0, 0, 0.2405], ["O", "18h", 0.1531, 0.8469, 0.0924]], "relaxed_in": "r²SCAN+U (U = 1 eV on Cr)", "starting_structure": "a calculated one from the Alexandria database"}, "ground_state": {"method": "r²SCAN+U", "program": "dft", "energy_above_hull_meV_per_atom": 19, "magnetic_order": "ferromagnetic"}, "notes_on_the_results": {"notes": ["The plasma frequency is 0.53 eV in the ab plane and 0.60 along c, with a root mean square of 0.56.", "The resistivity times λ is 221 × 10⁻¹⁶ Ω m² in the ab plane and 155 along c, with a harmonic mean of 193.", "The mean plasma frequency is 0.56 eV for the majority spin and 0.00 eV for the minority spin, which add in squares. In these sums the two spins have 0.10 and 0.00 states per eV and atom. With one relaxation time, the current's spin polarisation is 100%, in favour of the majority spin.", "In this method it has few carriers, whose number rests on a slight overlap of the bands, so these figures are only rough.", "The remaining notes are on the crystal's structure and ground state.", "The crystal comes out as a metal with its U, which suits insulators: a U favours moments, and an order of charges or orbitals that would open a gap can be missed."]}, "run_times": {"this_property": ["r²SCAN+U single point with band energies, 13 runs (14 atoms, 784 k-points, spin-polarised): from 16 s (bands at 65 k-points) to 56 s (bands at 684 k-points) on 16 vCPUs (AMD EPYC), summing to 8.2 min.", "BoltzTraP2, band interpolation and Boltzmann transport, 5 runs (14 atoms, 5 bands): from 4 s (146 irreducible k-points) to 61 s (2,736 irreducible k-points) on 4 vCPUs (Intel Xeon), summing to 84 s.", "Together these used 2.3 vCPU-hours."]}}